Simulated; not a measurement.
{"formula": "PrLuSe3", "space_group": "Cmcm", "property": "relaxed structure and ground state", "method": {"name": "MS2", "program": "VASP 6.6.1", "in_general": "The crystal is relaxed with density functional theory in VASP, a plane-wave PAW code, using MS2, a meta-GGA functional, with spin. DFT starts from a learned potential's guess (PET-MAD or PET-OMat) where that lies near the starting structure, and from the starting structure too where the guess goes far. A few collinear magnetic orders are tried wherever a moment survives, and the relaxation keeps the starting symmetry unless such an order lowers it. All this is at 0 K, for perfectly ordered crystals, without zero-point energy, spin–orbit coupling, a Hubbard U or long-range dispersion forces. VASP gives the energies, forces and stresses, and our own optimiser moves the atoms and the cell, with the stress corrected for the finite cutoff. In our tests, runs on one structure settled in states up to 0.17 eV per atom apart, and volumes were up to 8% too small.", "caveats": ["Holding 4f in the core can leave false steps in formation energy against La and Lu, which keep it in the valence. We haven't measured them in MS2. A frozen 4f shell overstates the lanthanides' contraction. In our r²SCAN tests against measured cells, insulators' volumes were typically 2% too large with Pr or Nd and 1 to 2% too small with Dy to Tm, against 0.5% too large with Y, La or Lu.", "Our PAW files hold the 4f electrons of Pr in the core, as those of a trivalent ion, so its 4f moments and levels are left out unless a method treats that shell by name."]}, "notes": ["Pr is calculated as trivalent, with its 4f electrons held in the core, so their moment and levels are left out.", "Holding 4f in the core can leave false steps in formation energy against La and Lu, which keep it in the valence. We haven't measured them in MS2. A frozen 4f shell overstates the lanthanides' contraction. In our r²SCAN tests against measured cells, insulators' volumes were typically 2% too large with Pr or Nd and 1 to 2% too small with Dy to Tm, against 0.5% too large with Y, La or Lu."], "values": {"volume_Å3_per_atom": 25.89, "density_g_per_cm3": 7.09, "formation_energy_eV_per_atom": -1.959, "band_gap_eV": 0.59, "least_direct_gap_eV": 1.05, "magnetic_order_without_4f_moments": "none"}, "structure": {"cell": {"a": 4.013, "b": 13.014, "c": 9.916}, "sites": [["Pr", "4c", 0, 0.2518, 0.25], ["Lu", "4a", 0, 0, 0], ["Se", "4c", 0, 0.9156, 0.25], ["Se", "8f", 0, 0.3569, 0.5605]], "relaxed_in": "MS2", "starting_structure": "a measured one from the Crystallography Open Database", "before_relaxation": {"space_group": "Cmcm", "cell": {"a": 4.005, "b": 12.996, "c": 9.865}, "sites": [["Pr", "4c", 0, 0.2518, 0.25], ["Lu", "4a", 0, 0, 0], ["Se", "4c", 0, 0.9135, 0.25], ["Se", "8f", 0, 0.3562, 0.5623]]}}, "measured": ["Measured at 193 K: a = 4.005 Å, b = 12.996 Å and c = 9.865 Å (Jin et al., Inorganic Chemistry, 2007; COD 4338939). The relaxed volume is 0.9% larger. In the measured cell, the relaxed fractional coordinates put every atom within 0.03 Å of its measured place."], "notes_on_the_results": {"notes": ["Relaxed PrLuSe₃: space group Cmcm, 10 atoms in the primitive cell, 25.89 Å³ per atom, 7.09 g/cm³", "Neighbours: Pr has 8 Se (2 at 2.93, 4 at 3.09 and 2 at 3.37 Å). Lu has 6 Se (2 at 2.71 and 4 at 2.80 Å) [LuSe₆ octahedron, angles 86 to 94°]. Se1 has 2 Lu at 2.71 Å and 2 Pr at 2.93 Å. Se2 has 2 Lu at 2.80 Å (91° apart) and 3 Pr (2 at 3.09 and 1 at 3.37 Å).", "Formation energy: −1.959 eV per atom, from double hcp Pr (space group P6_3/mmc), hcp Lu (space group P6_3/mmc) and trigonal Se (space group P3_121).", "Magnetism: no moments survive from a start with parallel spins. Pr's 4f moment is left out, since its 4f electrons are held in the core.", "Band gap (MS2): 0.59 eV, indirect, from Γ to the zone-boundary point k = (0, 1, 0). The least direct gap is 1.05 eV, at a point near k = (0, 0.67, 0). Here k is in the reciprocal axes of the conventional cell."]}, "run_times": {"this_calculation": ["VASP, MS2 single point (10 atoms, 24 k-points, spin-polarised, light settings): 3.6 min on 4 vCPUs (Intel Xeon).", "VASP, MS2 single point (10 atoms, 96 k-points): 5.2 min on 16 vCPUs (AMD EPYC).", "The learned potential PET-OMat, finite-difference Hessian to precondition DFT's relaxation (10 atoms): 7 s on 4 vCPUs (AMD EPYC).", "VASP, MS2 relaxation (10 atoms, 48 k-points, 3 steps): 5.5 min on 16 vCPUs (AMD EPYC).", "VASP, MS2 single point with band energies (10 atoms, 96 k-points, bands at 114 k-points): 11 min on 16 vCPUs (AMD EPYC).", "Together these used 6.1 vCPU-hours."]}}